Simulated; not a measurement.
{"formula": "Y12Co6Te", "space_group": "Im-3", "property": "magnetocrystalline anisotropy and orbital moments", "method": {"name": "r²SCAN with spin–orbit coupling, by second variation with a local stand-in for r²SCAN's exchange–correlation kernel in the spins' response", "program": "dft", "known_error": "We haven't tested its orbital moments against measurements."}, "notes": ["Orbital moments are means over a site's atoms, within atomic spheres, in second variation, and positive where parallel to the atom's spin.", "The finest k-mesh has 125 points, with 248 empty bands and a smearing of 0.1 eV.", "The remaining notes are on the crystal's structure and ground state.", "r²SCAN can give a metal moments that are too large, or that the real one lacks, and can choose the wrong order."], "values": {"anisotropy_constant_MJ_per_m3": null, "orbital_moments_μB": {"spins along a": {"Y": -0.003, "Co": 0.042}}}, "structure": {"cell": {"a": 9.754}, "sites": [["Y", "24g", 0, 0.1959, 0.306], ["Co", "12e", 0.1109, 0, 0.5], ["Te", "2a", 0, 0, 0]], "relaxed_in": "r²SCAN", "starting_structure": "a calculated one from the Alexandria database"}, "ground_state": {"method": "r²SCAN", "program": "dft", "energy_above_hull_meV_per_atom": 31, "magnetic_order": "ferromagnetic"}, "notes_on_the_results": {"notes": ["Spin–orbit coupling is added to the collinear state by second variation. In r²SCAN the spin moments within atomic spheres are Y −0.10, Co 0.93 μB.", "The crystal and its order are cubic, so to second order in the coupling no direction is favoured. The fourth-order constant that is left isn't calculated. In a metal it is usually some hundredths of a MJ/m³, but can be much more where an atom has a large orbital moment."]}, "run_times": {"this_property": ["r²SCAN single point with force-theorem magnetic anisotropy (19 atoms, 5×5×5 k-mesh, spin-polarised): 96 s on 16 vCPUs (Intel Xeon)."]}}